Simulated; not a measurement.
{"formula": "CoNiAs2", "space_group": "P-3m1", "property": "optical response and colour of a metal", "method": {"name": "r²SCAN", "program": "dft", "known_error": "In our tests on 21 metals, its reflectance near 633 nm missed the measured one by 4 percentage points in the median, but by 19 to 28 in copper, TiN and AuAl₂, and in an earlier test by 38 in VN."}, "notes": ["The spectrum is that of independent particles, without local fields or spin–orbit coupling. The free electrons' damping isn't calculated, but taken as 0.1 eV. The transitions between bands are smeared by 0.1 eV, and their lifetimes, which would smooth peaks and dips, are left out.", "A reflectance is a flat surface's at normal incidence, and the colour is that of its mirror reflection in daylight. They and ε are means over polarisations. The film is free-standing and has that mean ε, and the sunlight is AM1.5G. The sphere is far smaller than the wavelength, and a value for a range is a mean over photon energy. The dip is the lowest clear local minimum from 390 to 750 nm, and its place is only rough.", "These are the figures of the magnetic order that is given, and can change much with that order. The plasma energy and colour can be far off if the moments are false. Its magnetic order, with its orbitals, has less symmetry than the structure, and so adds to any difference between polarisations. Domains, or warmth, would average that part out.", "The lowest plasmon is taken as the first energy at which ε₁ rises through zero with an ε₂ under 2, or under 5 if that zero is sharp. The strongest peak of energy loss can lie far higher. Over 8 eV ε₁ often grazes zero, so the plasmon can be many eV wide, and another zero could have counted. Its energy hasn't been tested against measurement.", "The remaining notes are on the crystal's structure and ground state.", "r²SCAN puts the magnetic metals Cr, Fe and Co too low in energy beside many of their compounds, so one that has been made can seem unstable, most of all where that element is among its competing phases."], "caution": "The crystal's structure or ground state is in some doubt; see the notes after the results.", "values": {"unscreened_plasma_energy_of_free_electrons_eV": 5.09, "polarisation_of_plasmon_and_onset": "across c", "lowest_plasmon_eV": 8.05, "interband_onset_eV": null, "reflectance_percent": {"450 nm": 39, "550 nm": 53, "633 nm": 58, "650 nm": 59}, "permittivity_at_633_nm": {"ε1": -6.0, "ε2": 15}, "dip_in_reflectance": {"wavelength_nm": 410, "reflectance_percent": 32}, "interband_ε2": {"0.5 eV": 78, "0.75 eV": 46, "1 eV": 30, "1.25 eV": 25, "1.5 eV": 22, "2 eV": 14, "3 eV": 7.7, "5 eV": 13}, "plasmonic_quality_−ε1/ε2_at_633_nm": 0.41, "colour_CIELAB": {"L*": 78, "a*": 0, "b*": 15, "C*": 15}, "sunlight_absorbed_by_an_opaque_piece_percent": 39, "daylight_through_a_10_nm_film_percent": 33, "width_of_hyperbolic_range_eV": null, "absorption_of_a_small_sphere_in_water_um2_per_um3": {"400 to 700 nm": 21, "700 to 1350 nm": 5.4}, "mean_interband_ε2_from_800_to_2500_nm": 37}, "structure": {"cell": {"a": 3.571, "c": 4.99}, "sites": [["Co", "1a", 0, 0, 0], ["Ni", "1b", 0, 0, 0.5], ["As", "2d", "1/3", "2/3", 0.2415]], "relaxed_in": "r²SCAN", "starting_structure": "a calculated one from the Materials Project"}, "ground_state": {"method": "r²SCAN", "program": "dft", "energy_above_hull_meV_per_atom": 43, "magnetic_order": "antiferromagnetic", "kind_of_order_is_decided_in_this_method": false}, "notes_on_the_results": {"notes": ["The free electrons' plasma energy is 5.09 eV (5.2 across c and 4.8 along c). The plasmon is given for light polarised across c, where the crystal conducts best. That polarisation's ε₁ first rises through zero at 2.74 eV, but with an ε₂ of 9.3 that is too damped to count as a plasmon. The lowest zero that is sharp, or has little loss, is the plasmon at 8.05 eV.", "Up to 8 eV, the mean ε₂ of the transitions between bands has a local peak of 17 at 4.2 eV. For light polarised across c, the ε₂ of the transitions between bands is already over 1 at 0.3 eV, the lowest energy that is looked at, so no onset is given. A clear window, in which it stays under 1 just above the plasmon, is looked for only where the plasmon lies under 5 eV.", "At 633 nm, depending on the polarisation, it reflects 61% across c and 52% along c, a contrast of 9 points.", "Between 0.5 and 5 eV, a small sphere of it in water absorbs with its most prominent peak at 2.76 eV, where its cross-section for each volume is 28 μm² per μm³ and ε is 0.09 + 9.1i for the polarisation that absorbs most. By 5 eV that cross-section has risen further, to 43. The sphere's plasmon needs ε₁ near −3.5 and a small ε₂.", "From 4.16 eV to 4.82 eV, ε₁ is negative for one polarisation and positive for another, and that is the widest of several such stretches. But to count as hyperbolic it has to be larger in size than ε₂ in both, and no such range is 0.05 eV wide. Within that stretch it comes nearest at 4.64 eV, where ε is −3.6 + 13i across c and 3.0 + 15i along c.", "The order of its spins splits polarisations that the structure makes alike, so its contrast between polarisations and any hyperbolic range may owe something to that order, and aren't given as values.", "The remaining notes are on the crystal's structure and ground state.", "The magnetic order is undecided, since the lowest states are too close to rank with confidence. DFT often gives a metal weak moments that the real one lacks, so this one's may not be real."]}, "run_times": {"this_property": ["r²SCAN single point with independent-particle optics (8 atoms, 2,250 k-points, 123 bands, k·p interpolation between the k-points, spin-polarised): 4.5 min on 16 vCPUs (AMD EPYC)."]}}